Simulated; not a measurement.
{"formula": "Rh7Zn", "space_group": "Fm-3m", "property": "relaxed structure and formation energy", "method": {"name": "r²SCAN", "program": "dft", "known_error": "On alloys and other crystals with few anions or none in our tests, it missed measured formation enthalpies by 0.05 eV per atom and volumes by 1.5% on average. Its competing phases and elements may have used any of our builds. Put on one zero, their energies agreed within 0.13 meV per atom in nine of ten, but about one magnetic run in fifty ended in another state."}, "notes": ["A learned potential took the relaxation's first steps, and DFT finished it. No distortion of lower symmetry was looked for, except any that an order of spins or orbitals brings, so the crystal may be unstable against one.", "The hull is built from a list of measured and predicted phases of these elements, in the same method. Most of those were relaxed by a learned potential and then loosely by DFT, which in a few left the potential's cell as it was.", "In our tests the cohesive energies of 22 transition metals missed by 0.4 eV per atom on average, and a compound carries its elements' errors in proportion.", "The states at the Fermi level are averaged over about 0.1 eV.", "A label such as Rh1 counts that element's sites, in the structure's order.", "The formation energy is relative to fcc Rh and hcp Zn.", "Our list of phases has no other structure of this formula, so none was compared."], "values": {"formation_energy_eV_per_atom": -0.094, "energy_above_hull_meV_per_atom": 15, "cohesive_energy_eV_per_atom": 5.04, "band_gap_eV": 0.0, "states_at_fermi_level_per_eV_per_atom": 1.02, "unenhanced_sommerfeld_coefficient_mJ_per_K2_per_mol_of_atoms": 2.41, "density_g_per_cm3": 11.94, "volume_Å3_per_atom": 13.66, "magnetic_order": "none", "dimensions_of_bonding": 3, "is_polar": false, "nearest_neighbours_Å": {"Rh–Rh": 2.68, "Rh–Zn": 2.68}, "neighbours": {"Rh1": "12 Rh at 2.68 Å [cuboctahedron]", "Rh2": "10 Rh at 2.68 Å and 2 Zn at 2.68 Å [cuboctahedron]", "Zn": "12 Rh at 2.68 Å [cuboctahedron]"}, "lowest_mixture_of_other_formulas": [{"formula": "Rh", "share_of_atoms": 0.75}, {"formula": "RhZn", "space_group": "Pm-3m", "share_of_atoms": 0.25, "formation_energy_eV_per_atom": -0.436, "structure_is_from": "the Materials Project"}], "energy_above_that_mixture_meV_per_atom": 15}, "structure": {"cell": {"a": 7.59}, "sites": [["Rh", "4a", 0, 0, 0], ["Rh", "24d", 0, 0.25, 0.25], ["Zn", "4b", 0.5, 0.5, 0.5]], "relaxed_in": "r²SCAN", "before_relaxation": {"source": "a calculated one from the Alexandria database", "space_group": "Fm-3m", "cell": {"a": 7.672}, "sites": [["Rh", "4a", 0, 0, 0], ["Rh", "24d", 0, 0.25, 0.25], ["Zn", "4b", 0.5, 0.5, 0.5]]}}, "notes_on_the_results": {"notes": ["The relaxed crystal is itself among the listed phases, one from Alexandria.", "No lower state came from starting with parallel or opposed spins."]}, "run_times": {"relaxation_and_ground_state": ["The learned potential PET-MAD, first guess at the structure, which DFT may not use (8 atoms): 10 s on 4 vCPUs (AMD EPYC).", "r²SCAN single point, 11 runs (8 atoms): from 6 s (7×7×7 k-mesh, light settings) to 12 s (7×7×7 k-mesh, spin-polarised, light settings) on 4 vCPUs (AMD EPYC), summing to 91 s.", "r²SCAN single point (16 atoms, 216 k-points, spin-polarised, light settings): 14 s on 16 vCPUs (AMD EPYC).", "r²SCAN relaxation (8 atoms, 7×7×7 k-mesh, 4 steps): 9 s on 4 vCPUs (AMD EPYC).", "r²SCAN single point with band energies (8 atoms, 432 k-points, bands at 72 k-points): 11 s on 4 vCPUs (AMD EPYC).", "Together these used 12 vCPU-minutes."]}}